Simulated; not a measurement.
{"material": "amorphous SiO₂/largely crystalline HfO₂ with an oxide layer of 75% Lu and 25% Sn", "family": "dipole layers between amorphous silica and largely crystalline hafnia", "design": {"dopant": "Sn", "codopant": "Lu", "share": 75}, "added_cations_1e14_per_cm2": {"Lu": 5.44, "Sn": 1.81}, "method": "Learned potentials made this structure. NEP89 quenched the two films, and PET-MAD relaxed them, and then, with every mass set to 25 u, melted the middle of the stack at 5000 K, held it at 3200 K for 4.5 ps, cooled it to 1400 K in 9 ps and then to 100 K, and relaxed it. r²SCAN at 500 eV (PAW, Γ point, dipole correction) then relaxed it for up to 12 steps, towards 0.12 eV/Å. Atoms tagged 0 stayed where the potentials put them, and those tagged 2 moved as one body. The undoped stacks' and crystalline oxides' values were calculated beforehand in the DFT code, with the same PAW files. A threshold shift is the vacuum step of a blank, which is the same stack with a layer of HfO₂, less this stack's.", "check_against_measurements": "This method missed its check: for six elements, differences between mean shifts were 0.32 V off, where 0.25 was allowed and predicting no change gives 0.44. That supports a large change's direction, and not its size. The other quantities are unchecked. No measured shift was compared for Lu. No measured shift was compared for Sn.", "limits": "There is no silicon channel, gate metal or fixed charge, and the layer was put at the interface by hand. The potentials have no explicit long-range electrostatics. PET-MAD's energies favour large dipoles more than r²SCAN's do, so it probably exaggerates differences between layers. The slab's free faces can set its gap. The melt's height is fixed by an assumed volume for each oxide, which the added thickness mostly repeats.", "note": "This is one small glass. Its step scatters from glass to glass by 0.6 to 1.2 V, depending on the layer, so only the mean of many is a prediction. A state's shares are as the DFT code divides it among the atoms, and another division would give other shares.", "zero_of_the_shifts": "The blank only adds HfO₂ to HfO₂, which should shift nothing, yet its vacuum step lies 0.26 ± 0.05 V from that of the stack with no layer, for an unknown cause. So the zero of these shifts is unsure by about that much, and those from the blank were mostly more negative than the measured ones.", "threshold_shift_of_all_cells_V": {"mean": -0.332, "standard_error": 0.072, "cells": 120, "mean_from_the_stack_with_no_layer": -0.061}, "r2SCAN": {"vacuum_step_hafnia_less_silica_eV": -1.022, "slab_gap_eV": 1.886, "highest_filled_state_shares": {"O": 0.85, "Si": 0.03, "Hf": 0.0, "Lu": 0.12, "Sn": 0.0}, "lowest_empty_state_shares": {"O": 0.57, "Si": 0.05, "Hf": 0.0, "Lu": 0.02, "Sn": 0.35}, "threshold_shift_V": -0.537, "largest_force_left_eV_per_angstrom": 0.889, "dopants": {"Lu": {"effective_coordination_number": 5.17, "oxygen_bond_angstrom": 2.202, "share_of_its_oxygens_on_Si": 0.42, "share_of_its_oxygens_on_Hf": 0.69}, "Sn": {"effective_coordination_number": 4.11, "oxygen_bond_angstrom": 2.008, "share_of_its_oxygens_on_Si": 0.89, "share_of_its_oxygens_on_Hf": 0.0}}, "Si_O_Si_bridges": 38, "oxygens_on_one_Si": 20, "O_O_bonds": 0}, "structure_from_the_learned_potentials": {"cell_angstrom": [10.5, 10.5, 29.0], "elements": "O O Si O O O O Si Si O O Si O O O Si O O Si Si Si O O Si O O O Si O O Si Si O O O O O Si Si O O O Si Si O O Si O O Si O O O O O O O O O Si O Si Si O O O O Si Si O O Si O Hf O Hf O Hf Hf O O Hf Hf O O O O Hf O O O O O O O Hf O Hf O Hf O Hf O O Hf O O Hf O O O Hf O Hf O O O O O Hf O O O Hf O O O O Hf Hf O Hf Hf Hf O O O Hf O O O O O Hf O Lu O O O O Sn Lu O O O Sn Lu O O O Lu Lu O Lu O", "tags": "011101000101001110010010000011001100010010101110111010100001101011110111112211121121222211222112111112122111222222221111121112121221121222211222111111111111111111111", "positions_angstrom": [[2.293, 9.936, 7.103], [6.3, 0.327, 10.656], [3.034, 0.506, 15.429], [0.502, 6.356, 9.707], [10.026, 10.475, 7.309], [4.181, 7.136, 14.576], [7.614, 9.796, 6.0], [3.198, 8.731, 6.509], [0.568, 2.601, 8.577], [8.071, 2.74, 11.75], [9.346, 1.275, 5.212], [5.889, 4.119, 14.977], [1.461, 1.271, 8.584], [9.196, 4.045, 5.343], [5.754, 5.444, 10.415], [7.029, 5.666, 9.479], [8.115, 9.864, 18.193], [6.15, 9.936, 8.156], [1.002, 10.329, 8.003], [8.863, 3.489, 10.567], [3.392, 6.002, 7.385], [3.493, 7.612, 7.662], [9.814, 4.513, 11.473], [0.441, 7.893, 5.709], [5.853, 1.203, 6.194], [0.282, 7.858, 7.35], [1.754, 5.787, 7.452], [6.083, 5.442, 6.651], [8.045, 6.787, 10.006], [3.957, 0.671, 9.447], [0.398, 6.431, 8.161], [9.341, 2.633, 6.132], [7.887, 4.285, 9.517], [3.26, 5.85, 10.629], [2.081, 8.043, 5.437], [0.166, 2.857, 7.035], [4.703, 9.292, 6.027], [4.295, 4.855, 9.977], [6.062, 10.117, 6.539], [10.09, 9.16, 5.128], [6.258, 7.93, 16.42], [6.029, 2.026, 8.655], [4.944, 7.009, 16.001], [9.2, 10.286, 5.903], [0.682, 9.535, 9.4], [1.647, 3.468, 9.453], [10.363, 9.586, 10.797], [9.614, 5.577, 7.565], [7.289, 8.608, 11.575], [2.664, 7.202, 13.898], [9.765, 2.559, 9.555], [6.267, 6.156, 8.094], [8.38, 6.524, 12.72], [4.55, 5.86, 6.184], [8.983, 10.465, 10.75], [10.116, 6.56, 5.197], [7.469, 5.895, 5.878], [5.995, 3.833, 6.655], [8.076, 2.392, 7.112], [5.555, 0.584, 9.233], [1.902, 0.231, 14.249], [9.087, 5.544, 5.988], [7.545, 10.19, 11.496], [3.85, 4.76, 8.355], [3.317, 0.532, 12.038], [0.862, 10.252, 11.884], [4.377, 3.325, 10.518], [2.185, 10.072, 12.802], [6.465, 2.39, 7.137], [7.25, 4.193, 14.023], [9.894, 8.14, 11.339], [8.411, 7.457, 11.433], [6.408, 4.586, 20.178], [8.127, 0.749, 19.688], [4.583, 0.495, 21.863], [8.075, 1.756, 23.442], [8.179, 4.839, 18.002], [1.215, 6.052, 19.741], [2.798, 8.747, 18.205], [6.321, 2.908, 23.871], [4.493, 4.35, 18.188], [6.445, 8.674, 18.469], [9.821, 4.342, 22.34], [9.874, 1.889, 20.122], [4.582, 5.744, 21.857], [9.828, 0.466, 23.816], [1.071, 0.5, 21.858], [4.577, 7.004, 23.439], [2.131, 5.797, 13.219], [7.463, 0.224, 13.011], [9.83, 8.157, 23.869], [8.078, 8.472, 22.056], [4.58, 8.471, 22.05], [3.055, 1.758, 19.262], [9.65, 5.54, 15.24], [4.576, 1.756, 23.442], [2.829, 2.086, 15.843], [4.479, 5.699, 19.672], [6.455, 9.804, 20.252], [9.105, 4.79, 13.442], [0.847, 2.199, 18.113], [1.072, 1.757, 23.441], [2.889, 9.909, 16.58], [1.072, 3.224, 22.049], [1.074, 7.007, 23.436], [9.712, 7.719, 16.588], [0.965, 9.864, 18.316], [9.813, 3.329, 18.658], [6.331, 0.466, 23.813], [4.575, 3.218, 22.047], [2.824, 5.715, 23.801], [9.828, 9.594, 22.342], [8.07, 5.75, 21.858], [2.823, 4.337, 22.337], [8.072, 3.223, 22.051], [1.066, 5.748, 21.856], [2.034, 4.72, 15.919], [2.72, 4.612, 20.233], [0.771, 4.862, 18.137], [9.857, 8.556, 18.467], [9.922, 7.098, 19.912], [2.825, 8.154, 23.867], [2.781, 9.847, 20.174], [4.561, 0.593, 19.792], [9.692, 4.588, 20.251], [6.326, 5.715, 23.815], [4.475, 0.343, 14.68], [6.325, 8.156, 23.872], [0.773, 6.266, 16.308], [6.33, 9.59, 22.345], [8.083, 0.499, 21.86], [1.144, 0.822, 19.651], [8.028, 5.935, 19.768], [6.324, 4.341, 22.341], [9.85, 3.022, 13.973], [9.822, 2.908, 23.869], [2.825, 0.465, 23.809], [8.076, 7.004, 23.443], [2.824, 2.906, 23.867], [2.63, 8.506, 12.895], [9.749, 9.859, 20.214], [1.077, 8.474, 22.045], [9.821, 5.716, 23.811], [2.828, 9.59, 22.342], [4.694, 9.672, 18.374], [8.023, 6.492, 16.394], [6.315, 2.948, 15.999], [4.553, 3.845, 14.147], [1.209, 7.376, 18.05], [1.674, 7.511, 15.131], [2.896, 2.058, 10.523], [1.444, 5.101, 11.116], [3.976, 7.144, 17.29], [6.165, 1.726, 19.472], [8.294, 2.156, 18.161], [5.095, 1.318, 13.05], [8.056, 2.086, 13.734], [8.048, 7.375, 18.351], [6.037, 7.054, 19.623], [2.085, 3.069, 12.082], [2.466, 3.671, 14.136], [6.458, 3.354, 18.107], [5.859, 5.58, 15.816], [2.583, 3.379, 17.601], [2.995, 7.12, 19.737]]}, "structure_after_r2SCAN": {"cell_angstrom": [10.5, 10.5, 29.0], "elements": "O O Si O O O O Si Si O O Si O O O Si O O Si Si Si O O Si O O O Si O O Si Si O O O O O Si Si O O O Si Si O O Si O O Si O O O O O O O O O Si O Si Si O O O O Si Si O O Si O Hf O Hf O Hf Hf O O Hf Hf O O O O Hf O O O O O O O Hf O Hf O Hf O Hf O O Hf O O Hf O O O Hf O Hf O O O O O Hf O O O Hf O O O O Hf Hf O Hf Hf Hf O O O Hf O O O O O Hf O Lu O O O O Sn Lu O O O Sn Lu O O O Lu Lu O Lu O", "tags": "011101000101001110010010000011001100010010101110111010100001101011110111112211121121222211222112111112122111222222221111121112121221121222211222111111111111111111111", "positions_angstrom": [[2.293, 9.936, 7.103], [6.219, 0.323, 10.605], [2.809, 0.248, 15.401], [0.494, 6.464, 9.71], [10.026, 10.475, 7.309], [3.799, 6.719, 14.329], [7.614, 9.796, 6.0], [3.198, 8.731, 6.509], [0.568, 2.601, 8.577], [8.18, 2.877, 11.901], [9.346, 1.275, 5.212], [5.722, 3.677, 14.594], [1.461, 1.271, 8.584], [9.196, 4.045, 5.343], [5.772, 5.366, 10.422], [7.013, 5.691, 9.482], [7.648, 9.498, 17.834], [6.15, 9.936, 8.156], [1.002, 10.329, 8.003], [8.853, 3.45, 10.505], [3.392, 6.002, 7.385], [3.493, 7.612, 7.662], [9.852, 4.515, 11.282], [0.441, 7.893, 5.709], [5.853, 1.203, 6.194], [0.282, 7.858, 7.35], [1.754, 5.787, 7.452], [6.083, 5.442, 6.651], [7.885, 6.927, 10.056], [3.915, 0.626, 9.38], [0.398, 6.431, 8.161], [9.341, 2.633, 6.132], [7.903, 4.318, 9.504], [3.312, 5.805, 10.697], [2.081, 8.043, 5.437], [0.166, 2.857, 7.035], [4.703, 9.292, 6.027], [4.305, 4.817, 9.976], [6.062, 10.117, 6.539], [10.09, 9.16, 5.128], [5.834, 7.366, 16.092], [6.029, 2.026, 8.655], [4.492, 6.478, 15.766], [9.2, 10.286, 5.903], [0.512, 9.577, 9.383], [1.646, 3.512, 9.353], [10.278, 9.654, 10.816], [9.614, 5.577, 7.565], [7.245, 8.718, 11.893], [2.284, 6.93, 13.734], [9.748, 2.48, 9.544], [6.267, 6.156, 8.094], [8.301, 6.455, 12.674], [4.55, 5.86, 6.184], [8.897, 10.581, 11.054], [10.116, 6.56, 5.197], [7.469, 5.895, 5.878], [5.995, 3.833, 6.655], [8.076, 2.392, 7.112], [5.517, 0.583, 9.176], [1.857, 0.146, 14.055], [9.087, 5.544, 5.988], [7.372, 10.283, 11.554], [3.85, 4.76, 8.355], [3.519, 0.276, 12.065], [0.951, 10.291, 11.728], [4.358, 3.272, 10.496], [2.194, 9.889, 12.672], [6.465, 2.39, 7.137], [7.157, 4.084, 13.864], [9.781, 8.228, 11.382], [8.313, 7.53, 11.491], [5.99, 4.195, 19.797], [7.675, 0.379, 19.349], [4.124, 0.119, 21.518], [7.616, 1.381, 23.097], [7.762, 4.47, 17.637], [0.743, 5.702, 19.449], [2.339, 8.392, 18.01], [5.862, 2.532, 23.526], [4.137, 3.972, 17.865], [6.001, 8.288, 18.151], [9.362, 3.967, 21.994], [9.41, 1.538, 19.788], [4.123, 5.369, 21.512], [9.369, 0.09, 23.471], [0.612, 0.124, 21.513], [4.118, 6.628, 23.094], [1.639, 5.563, 13.088], [6.842, 0.567, 12.993], [9.372, 7.782, 23.524], [7.619, 8.097, 21.711], [4.121, 8.096, 21.705], [2.598, 1.404, 19.008], [9.378, 5.24, 14.97], [4.117, 1.381, 23.097], [2.639, 1.833, 15.738], [4.047, 5.37, 19.33], [6.011, 9.44, 19.894], [8.992, 4.641, 13.099], [0.415, 1.847, 17.781], [0.614, 1.382, 23.096], [2.431, 9.586, 16.382], [0.613, 2.848, 21.704], [0.615, 6.632, 23.091], [9.308, 7.405, 16.27], [0.512, 9.507, 18.027], [9.374, 2.964, 18.325], [5.872, 0.091, 23.468], [4.116, 2.843, 21.702], [2.365, 5.339, 23.456], [9.369, 9.219, 21.997], [7.612, 5.374, 21.514], [2.364, 3.962, 21.992], [7.613, 2.848, 21.706], [0.607, 5.372, 21.511], [1.751, 4.413, 15.653], [2.255, 4.221, 19.796], [0.306, 4.536, 17.79], [9.397, 8.209, 18.174], [9.458, 6.748, 19.607], [2.366, 7.779, 23.522], [2.339, 9.479, 19.835], [4.125, 0.228, 19.473], [9.254, 4.235, 19.901], [5.867, 5.339, 23.47], [4.374, -0.025, 14.885], [5.866, 7.781, 23.527], [0.42, 5.978, 16.061], [5.872, 9.214, 22.0], [7.624, 0.124, 21.515], [0.676, 0.47, 19.343], [7.598, 5.57, 19.444], [5.865, 3.966, 21.996], [9.995, 2.904, 13.957], [9.364, 2.533, 23.524], [2.366, 0.09, 23.464], [7.618, 6.629, 23.098], [2.365, 2.531, 23.522], [2.394, 8.283, 12.759], [9.27, 9.51, 19.865], [0.618, 8.099, 21.7], [9.362, 5.34, 23.466], [2.369, 9.215, 21.997], [4.252, 9.283, 18.053], [7.68, 6.126, 16.078], [6.338, 2.408, 15.427], [4.577, 2.994, 13.565], [0.766, 7.044, 17.794], [1.339, 7.317, 14.97], [2.87, 2.03, 10.37], [1.434, 5.082, 10.979], [3.568, 6.668, 17.081], [5.713, 1.36, 19.076], [7.879, 1.776, 17.784], [4.882, 1.012, 13.33], [8.11, 2.028, 14.048], [7.615, 7.013, 18.023], [5.614, 6.692, 19.33], [1.917, 2.773, 11.916], [1.718, 3.105, 14.029], [6.058, 3.008, 17.788], [5.236, 4.946, 15.517], [2.168, 3.125, 17.527], [2.539, 6.76, 19.482]]}, "run_times": ["melt and quench of 2 cells with the learned potential PET-MAD, 64 runs (165 atoms): 3,863 to 7,156 s each on 4 vCPUs (AMD EPYC).", "r²SCAN relaxation, 128 runs (165 atoms): 141 to 1,082 s each on 16 vCPUs (AMD EPYC, Intel Xeon).", "HSE06 single point, 4 runs (165 atoms): 471 to 678 s each on 16 vCPUs (AMD EPYC)."]}